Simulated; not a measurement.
{"material": "amorphous SiO₂/largely crystalline HfO₂ with an oxide layer of 75% U and 25% Yb", "family": "dipole layers between amorphous silica and largely crystalline hafnia", "design": {"dopant": "U", "codopant": "Yb", "share": 25}, "added_cations_1e14_per_cm2": {"U": 5.44, "Yb": 1.81}, "method": "Learned potentials made this structure. NEP89 quenched the two films, and PET-MAD relaxed them, and then, with every mass set to 25 u, melted the middle of the stack at 5000 K, held it at 3200 K for 4.5 ps, cooled it to 1400 K in 9 ps and then to 100 K, and relaxed it. r²SCAN in VASP at 420 eV (PAW, Γ point, dipole correction) then relaxed it for up to 12 steps, towards 0.12 eV/Å. Atoms tagged 0 stayed where the potentials put them, and those tagged 2 moved as one body. A threshold shift is the vacuum step of a blank, which is the same stack with a layer of HfO₂, less this stack's. The learned potential is poor for open 4f shells, so it melted Lu in place of Yb, and only the DFT relaxation tells the two apart. There Yb is trivalent, with its 4f electrons held in the core, so their levels are left out of the gap. Our DFT code has no PAW file of Eu, Gd or Yb with 4f in the core, so VASP calculated these cells. The undoped ones are our DFT code's.", "check_against_measurements": "This method missed its check: for six elements, differences between mean shifts were 0.32 V off, where 0.25 was allowed and predicting no change gives 0.44. That supports a large change's direction, and not its size. The other quantities are unchecked. No measured shift was compared for U. No measured shift was compared for Yb.", "limits": "There is no silicon channel, gate metal or fixed charge, and the layer was put at the interface by hand. The potentials have no explicit long-range electrostatics. PET-MAD's energies favour large dipoles more than r²SCAN's do, so it probably exaggerates differences between layers. The slab's free faces can set its gap. The melt's height is fixed by an assumed volume for each oxide, which the added thickness mostly repeats.", "note": "This is one small glass. Its step scatters from glass to glass by 0.6 to 1.2 V, depending on the layer, so only the mean of many is a prediction. A state's shares are of its weight inside VASP's PAW spheres, and another division would give other shares.", "zero_of_the_shifts": "The blank only adds HfO₂ to HfO₂, which should shift nothing, yet its vacuum step lies 0.26 ± 0.05 V from that of the stack with no layer, for an unknown cause. So the zero of these shifts is unsure by about that much, and those from the blank were mostly more negative than the measured ones. This layer's mean shift is negative from the blank and positive from the stack with no layer, so the calculation doesn't show which way it moves a threshold.", "threshold_shift_of_all_cells_V": {"mean": -0.079, "standard_error": 0.065, "cells": 127, "mean_from_the_stack_with_no_layer": 0.186}, "r2SCAN": {"vacuum_step_hafnia_less_silica_eV": -1.457, "slab_gap_eV": 1.525, "highest_filled_state_shares": {"Si": 0.0, "O": 0.92, "Hf": 0.02, "U": 0.02, "Yb": 0.03}, "lowest_empty_state_shares": {"Si": 0.0, "O": 0.02, "Hf": 0.01, "U": 0.97, "Yb": 0.0}, "threshold_shift_V": 0.038, "largest_force_left_eV_per_angstrom": 0.152, "dopants": {"U": {"effective_coordination_number": 4.09, "oxygen_bond_angstrom": 1.992, "share_of_its_oxygens_on_Si": 0.19, "share_of_its_oxygens_on_Hf": 0.58}, "Yb": {"effective_coordination_number": 5.69, "oxygen_bond_angstrom": 2.213, "share_of_its_oxygens_on_Si": 0.08, "share_of_its_oxygens_on_Hf": 0.77}}, "Si_O_Si_bridges": 44, "oxygens_on_one_Si": 8, "O_O_bonds": 0}, "structure_from_the_learned_potentials": {"cell_angstrom": [10.5, 10.5, 30.0], "elements": "Si O O Si Si Si Si O O Si Si O Si O O O O O O Si O O Si O O O O Si O Si O Si O O O O O O Si O O O Si O Si O Si Si O Si O Si Si O O Si O O O O O O O Si O Si O O O O O O O O O Hf Hf Hf O O O Hf O Hf O Hf O Hf Hf Hf O O O Hf O O Hf Hf O O Hf Hf O O O Hf O O Hf O O Hf O O O O O Hf Hf O O Hf O O Hf O O Hf Hf O O O O O O O O O O O Hf O O O O O O U Yb O O Yb O U O O O U O O U O O O O U U O O O O O O", "tags": "00011000001101010111011001100101111101110100111110001101111001001010101012121222221222212211211211212121112211121121212211221222211121121121112211111111111111111111111111111", "positions_angstrom": [[0.76, 0.581, 5.807], [4.452, 4.374, 7.972], [8.65, 3.185, 6.696], [5.472, 3.57, 10.955], [9.566, 4.271, 10.56], [4.683, 7.5, 6.506], [5.706, 1.906, 5.899], [0.191, 9.733, 6.513], [2.17, 0.05, 5.154], [8.631, 1.666, 6.106], [6.315, 6.28, 10.299], [4.808, 6.665, 10.037], [9.533, 9.768, 7.656], [8.971, 3.778, 18.596], [4.379, 6.017, 5.893], [0.425, 3.866, 11.365], [1.183, 1.844, 6.732], [3.738, 10.219, 14.23], [8.512, 3.181, 11.057], [0.081, 0.049, 13.262], [5.341, 3.475, 5.634], [5.152, 10.025, 9.518], [7.715, 1.817, 11.262], [3.704, 10.429, 7.409], [3.813, 7.754, 7.862], [3.136, 0.07, 11.336], [0.01, 9.837, 11.818], [9.352, 4.511, 7.299], [2.787, 3.875, 5.996], [1.151, 2.98, 12.547], [4.206, 8.718, 5.516], [8.087, 6.136, 12.462], [10.198, 9.71, 9.118], [7.524, 1.452, 12.831], [9.228, 10.197, 14.22], [6.215, 2.119, 10.641], [7.197, 1.58, 5.356], [4.95, 8.797, 11.869], [3.238, 4.342, 9.059], [6.448, 4.676, 10.26], [8.646, 0.603, 7.349], [3.99, 3.867, 10.374], [1.56, 3.396, 6.943], [2.054, 3.38, 8.488], [3.471, 7.151, 9.306], [4.189, 5.068, 16.105], [10.221, 0.146, 10.416], [2.55, 1.352, 10.571], [2.959, 8.42, 10.123], [7.62, 7.162, 7.655], [9.89, 1.242, 5.113], [4.726, 0.668, 8.439], [4.118, 9.444, 10.72], [2.469, 2.429, 11.784], [8.622, 8.436, 7.652], [10.18, 9.575, 15.493], [7.257, 6.906, 9.178], [3.619, 1.545, 9.342], [0.989, 9.732, 14.427], [9.582, 4.357, 8.895], [0.354, 4.46, 6.664], [8.728, 7.172, 13.521], [4.675, 0.869, 5.179], [4.265, 4.461, 6.348], [0.973, 1.15, 10.135], [3.661, 10.243, 5.784], [2.548, 5.822, 9.21], [8.454, 5.859, 7.07], [7.68, 1.973, 15.762], [5.608, 1.663, 7.516], [6.458, 9.6, 13.868], [6.298, 7.531, 6.768], [9.893, 5.127, 21.108], [6.767, 1.623, 24.884], [6.192, 6.797, 14.998], [5.329, 1.622, 23.359], [9.362, 1.783, 17.637], [0.084, 5.117, 23.354], [6.441, 10.37, 23.072], [9.212, 5.116, 24.823], [3.915, 6.877, 22.879], [0.079, 1.621, 23.356], [8.412, 6.415, 17.54], [5.327, 8.623, 23.364], [3.913, 10.375, 22.876], [7.914, 10.37, 24.457], [9.174, 3.361, 22.871], [5.129, 6.794, 20.23], [7.917, 6.869, 24.457], [7.918, 3.366, 24.455], [10.432, 6.978, 19.148], [5.557, 7.472, 18.141], [3.956, 8.627, 24.836], [3.772, 6.706, 17.275], [7.431, 5.061, 13.554], [9.167, 6.871, 22.872], [4.426, 10.484, 20.78], [9.306, 10.274, 20.612], [1.515, 8.622, 24.884], [10.048, 2.926, 16.091], [2.664, 6.871, 24.461], [9.021, 3.31, 20.647], [6.45, 3.37, 23.063], [10.421, 8.544, 21.259], [7.255, 6.409, 20.053], [5.074, 3.33, 20.366], [1.201, 3.369, 23.064], [6.773, 5.118, 24.884], [1.581, 1.267, 19.758], [0.259, 10.214, 19.277], [8.708, 1.491, 19.739], [2.666, 3.369, 24.458], [10.022, 8.063, 15.977], [1.426, 4.931, 17.046], [1.194, 6.871, 23.071], [5.176, 8.607, 21.194], [1.192, 10.372, 23.07], [7.31, 4.971, 18.539], [2.662, 10.372, 24.46], [9.208, 8.621, 24.827], [2.565, 10.04, 20.39], [5.268, 4.935, 14.097], [3.957, 1.622, 24.833], [3.922, 3.368, 22.875], [0.106, 6.519, 17.204], [6.442, 6.872, 23.073], [1.521, 5.119, 24.884], [0.078, 8.622, 23.356], [5.333, 5.119, 23.36], [6.892, 4.503, 16.546], [3.43, 2.315, 16.971], [4.082, 6.224, 13.426], [9.164, 10.372, 22.87], [4.95, 5.121, 21.296], [5.575, 1.57, 21.293], [6.768, 8.62, 24.887], [0.218, 1.731, 21.196], [5.447, 0.387, 16.265], [1.515, 1.625, 24.885], [7.756, 0.394, 17.734], [9.112, 7.003, 20.68], [5.358, 10.155, 19.026], [3.961, 5.12, 24.829], [9.207, 1.616, 24.829], [1.796, 1.466, 15.323], [6.798, 6.815, 11.746], [2.595, 10.247, 17.691], [1.504, 3.198, 16.07], [1.573, 8.393, 19.405], [1.847, 7.521, 17.349], [4.019, 8.277, 16.009], [4.735, 8.149, 13.776], [8.13, 8.892, 19.89], [7.049, 0.6, 14.693], [3.409, 2.07, 20.059], [7.495, 8.758, 16.235], [0.817, 2.219, 18.193], [5.311, 3.012, 16.784], [1.492, 3.756, 13.921], [9.737, 5.528, 15.519], [8.042, 6.34, 15.369], [0.255, 1.628, 12.993], [3.337, 7.015, 19.363], [7.145, 3.795, 20.426], [5.195, 4.916, 18.792], [6.654, 9.313, 17.848], [3.218, 10.341, 15.969], [5.142, 2.903, 14.889], [10.126, 0.168, 16.633], [8.691, 0.725, 10.539], [9.084, 5.658, 11.281], [5.318, 3.775, 12.518], [5.884, 2.52, 18.544]]}, "structure_after_r2SCAN": {"cell_angstrom": [10.5, 10.5, 30.0], "elements": "Si O O Si Si Si Si O O Si Si O Si O O O O O O Si O O Si O O O O Si O Si O Si O O O O O O Si O O O Si O Si O Si Si O Si O Si Si O O Si O O O O O O O Si O Si O O O O O O O O O Hf Hf Hf O O O Hf O Hf O Hf O Hf Hf Hf O O O Hf O O Hf Hf O O Hf Hf O O O Hf O O Hf O O Hf O O O O O Hf Hf O O Hf O O Hf O O Hf Hf O O O O O O O O O O O Hf O O O O O O U Yb O O Yb O U O O O U O O U O O O O U U O O O O O O", "tags": "00011000001101010111011001100101111101110100111110001101111001001010101012121222221222212211211211212121112211121121212211221222211121121121112211111111111111111111111111111", "positions_angstrom": [[0.76, 0.581, 5.807], [4.452, 4.374, 7.972], [8.65, 3.185, 6.696], [5.57, 3.665, 10.974], [9.685, 4.358, 10.541], [4.683, 7.5, 6.506], [5.706, 1.906, 5.899], [0.191, 9.733, 6.513], [2.17, 0.05, 5.154], [8.631, 1.666, 6.106], [6.387, 6.34, 10.329], [4.87, 6.722, 10.101], [9.533, 9.768, 7.656], [9.868, 3.916, 18.558], [4.379, 6.017, 5.893], [0.568, 3.99, 11.338], [1.183, 1.844, 6.732], [4.626, 10.595, 14.325], [8.633, 3.327, 11.16], [0.447, 0.186, 13.172], [5.341, 3.475, 5.634], [5.165, 10.039, 9.521], [7.854, 1.943, 11.287], [3.704, 10.429, 7.409], [3.813, 7.754, 7.862], [3.144, 0.099, 11.332], [0.114, 9.968, 11.778], [9.352, 4.511, 7.299], [2.787, 3.875, 5.996], [1.349, 3.119, 12.489], [4.206, 8.718, 5.516], [8.345, 6.276, 12.404], [10.212, 9.749, 9.114], [7.78, 1.511, 12.854], [9.75, 10.335, 14.323], [6.325, 2.207, 10.746], [7.197, 1.58, 5.356], [5.04, 8.911, 11.888], [3.26, 4.333, 9.074], [6.547, 4.74, 10.229], [8.646, 0.603, 7.349], [4.094, 3.909, 10.369], [1.56, 3.396, 6.943], [2.054, 3.38, 8.488], [3.525, 7.16, 9.331], [4.897, 5.15, 16.204], [10.288, 0.237, 10.365], [2.614, 1.389, 10.536], [3.009, 8.424, 10.163], [7.62, 7.162, 7.655], [9.89, 1.242, 5.113], [4.726, 0.668, 8.439], [4.146, 9.474, 10.738], [2.612, 2.505, 11.704], [8.622, 8.436, 7.652], [10.912, 9.748, 15.422], [7.296, 6.98, 9.197], [3.68, 1.592, 9.328], [1.528, 9.918, 14.18], [9.582, 4.357, 8.895], [0.354, 4.46, 6.664], [9.057, 7.335, 13.408], [4.675, 0.869, 5.179], [4.265, 4.461, 6.348], [1.045, 1.228, 10.079], [3.661, 10.243, 5.784], [2.605, 5.825, 9.261], [8.454, 5.859, 7.07], [8.197, 2.038, 15.702], [5.608, 1.663, 7.516], [7.095, 9.559, 13.806], [6.298, 7.531, 6.768], [10.853, 5.276, 21.004], [7.846, 1.749, 24.807], [6.692, 6.91, 15.1], [6.408, 1.748, 23.281], [10.283, 1.844, 17.691], [1.163, 5.243, 23.277], [7.52, 10.497, 22.994], [10.291, 5.242, 24.745], [4.994, 7.003, 22.801], [1.158, 1.747, 23.278], [9.148, 6.634, 17.477], [6.405, 8.749, 23.286], [4.992, 10.501, 22.798], [8.993, 10.496, 24.379], [10.252, 3.488, 22.793], [6.036, 6.906, 20.212], [8.996, 6.995, 24.379], [8.996, 3.492, 24.377], [11.23, 7.164, 19.032], [6.448, 7.642, 18.098], [5.034, 8.753, 24.759], [4.607, 6.923, 17.225], [7.842, 5.193, 13.558], [10.246, 6.998, 22.794], [5.393, 10.58, 20.714], [10.338, 10.447, 20.623], [2.594, 8.748, 24.806], [10.735, 2.974, 16.096], [3.743, 6.998, 24.383], [9.977, 3.463, 20.603], [7.529, 3.496, 22.986], [11.437, 8.663, 21.171], [8.184, 6.579, 19.982], [6.021, 3.448, 20.383], [2.279, 3.495, 22.986], [7.852, 5.244, 24.806], [2.602, 1.368, 19.616], [1.167, 10.376, 19.192], [9.634, 1.625, 19.755], [3.745, 3.495, 24.38], [10.794, 8.238, 15.92], [1.989, 5.009, 16.886], [2.272, 6.997, 22.993], [6.2, 8.737, 21.12], [2.27, 10.498, 22.992], [8.191, 5.07, 18.534], [3.741, 10.499, 24.383], [10.286, 8.747, 24.749], [3.514, 10.165, 20.37], [5.741, 5.113, 14.106], [5.036, 1.748, 24.755], [5.001, 3.494, 22.797], [0.835, 6.68, 17.095], [7.521, 6.998, 22.995], [2.599, 5.245, 24.806], [1.157, 8.748, 23.279], [6.412, 5.245, 23.282], [7.66, 4.675, 16.548], [4.202, 2.363, 16.869], [4.472, 6.43, 13.69], [10.242, 10.498, 22.792], [5.958, 5.249, 21.269], [6.54, 1.674, 21.216], [7.846, 8.747, 24.809], [1.251, 1.809, 21.106], [6.17, 0.585, 16.395], [2.594, 1.751, 24.807], [8.696, 0.403, 17.744], [10.053, 7.137, 20.652], [6.28, 10.287, 18.955], [5.04, 5.246, 24.751], [10.286, 1.742, 24.752], [2.509, 1.62, 15.192], [6.933, 6.845, 11.794], [3.411, 10.419, 17.843], [2.187, 3.328, 15.921], [2.442, 8.549, 19.323], [2.657, 7.529, 17.303], [4.686, 8.555, 16.027], [5.253, 8.338, 13.795], [9.092, 9.074, 19.94], [7.588, 0.585, 14.7], [4.365, 2.249, 19.972], [8.165, 8.891, 16.134], [1.702, 2.348, 18.108], [6.144, 3.155, 16.743], [1.81, 3.881, 13.848], [10.323, 5.772, 15.4], [8.61, 6.572, 15.344], [0.481, 1.781, 12.972], [4.264, 7.22, 19.292], [8.102, 3.944, 20.404], [6.11, 5.088, 18.823], [7.713, 9.29, 18.023], [4.05, 10.659, 16.087], [5.858, 3.088, 14.875], [11.038, 0.295, 16.596], [8.797, 0.886, 10.489], [9.256, 5.806, 11.165], [5.473, 4.009, 12.524], [6.829, 2.746, 18.488]]}, "run_times": ["melt and quench of 2 cells with the learned potential PET-MAD, 64 runs (173 atoms): 2,969 to 5,810 s each on 4 vCPUs (AMD EPYC, Intel Xeon).", "r²SCAN relaxation in VASP, 127 runs (173 atoms): 1,730 to 6,597 s each on 16 vCPUs (AMD EPYC, Intel Xeon).", "HSE06 single point in VASP, 4 runs (173 atoms): 1,782 to 3,195 s each on 16 vCPUs (AMD EPYC, Intel Xeon).", "r²SCAN relaxation in VASP, with no result as it passed its time limit: 24,004 s on 16 vCPUs (Intel Xeon)."]}